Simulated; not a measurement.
{"material": "amorphous SiO₂/largely crystalline HfO₂ with an oxide layer of 75% P and 25% Nd", "family": "dipole layers between amorphous silica and largely crystalline hafnia", "design": {"dopant": "P", "codopant": "Nd", "share": 25}, "added_cations_1e14_per_cm2": {"Nd": 1.81, "P": 5.44}, "method": "Learned potentials made this structure. NEP89 quenched the two films, and PET-MAD relaxed them, and then, with every mass set to 25 u, melted the middle of the stack at 5000 K, held it at 3200 K for 4.5 ps, cooled it to 1400 K in 9 ps and then to 100 K, and relaxed it. r²SCAN in our DFT code at 500 eV (PAW, Γ point, dipole correction) then relaxed it for up to 12 steps, towards 0.12 eV/Å. Atoms tagged 0 stayed where the potentials put them, and those tagged 2 moved as one body. The undoped stacks' and crystalline oxides' values were calculated beforehand in our DFT code, with the same PAW files. A threshold shift is the vacuum step of a blank, which is the same stack with a layer of HfO₂, less this stack's. The learned potential is poor for open 4f shells, so it melted La in place of Nd, and only the DFT relaxation tells the two apart. There Nd is trivalent, with its 4f electrons held in the core, so their levels are left out of the gap. In trials with P alone, no chain of bonds joined the silica to the hafnia in 3 of 16 cells. The shift of such a cell is that of two separate faces with the oxide between them, and not of a bonded gate stack.", "check_against_measurements": "This method missed its check: for six elements, differences between mean shifts were 0.32 V off, where 0.25 was allowed and predicting no change gives 0.44. That supports a large change's direction, and not its size. The other quantities are unchecked. No measured shift was compared for Nd. No measured shift was compared for P.", "limits": "There is no silicon channel, gate metal or fixed charge, and the layer was put at the interface by hand. The potentials have no explicit long-range electrostatics. PET-MAD's energies favour large dipoles more than r²SCAN's do, so it probably exaggerates differences between layers. The slab's free faces can set its gap. The melt's height is fixed by an assumed volume for each oxide, which the added thickness mostly repeats.", "note": "This is one small glass. Its step scatters from glass to glass by 0.6 to 1.2 V, depending on the layer, so only the mean of many is a prediction. A state's shares are as our DFT code divides it among the atoms, and another division would give other shares.", "caution": "Some of these results are doubtful; see the notes after them.", "zero_of_the_shifts": "The blank only adds HfO₂ to HfO₂, which should shift nothing, yet its vacuum step lies 0.26 ± 0.05 V from that of the stack with no layer, for an unknown cause. So the zero of these shifts is unsure by about that much, and those from the blank were mostly more negative than the measured ones.", "threshold_shift_of_all_cells_V": {"mean": -0.706, "standard_error": 0.099, "cells": 126, "mean_from_the_stack_with_no_layer": -0.432}, "r2SCAN": {"vacuum_step_hafnia_less_silica_eV": -1.284, "slab_gap_eV": 4.186, "highest_filled_state_shares": {"Si": 0.0, "O": 0.95, "Hf": 0.05, "P": 0.0, "Nd": 0.0}, "lowest_empty_state_shares": {"Si": 0.0, "O": 0.38, "Hf": 0.61, "P": 0.0, "Nd": 0.0}, "threshold_shift_V": -0.808, "largest_force_left_eV_per_angstrom": 0.065, "dopants": {"Nd": {"effective_coordination_number": 5.07, "oxygen_bond_angstrom": 2.367, "share_of_its_oxygens_on_Si": 0.1, "share_of_its_oxygens_on_Hf": 0.5}, "P": {"effective_coordination_number": 3.9, "oxygen_bond_angstrom": 1.535, "share_of_its_oxygens_on_Si": 0.22, "share_of_its_oxygens_on_Hf": 0.52}}, "Si_O_Si_bridges": 45, "oxygens_on_one_Si": 6, "O_O_bonds": 0}, "structure_from_the_learned_potentials": {"cell_angstrom": [10.5, 10.5, 30.0], "elements": "Si O Si Si Si O O O O Si O O Si O O O O O Si O O Si O O Si Si O Si O Si O O O O Si O O Si O Si O O O Si Si O Si Si Si O Si O O O Si O O O O O O O O Si O O O O O Si O O O Hf Hf Hf Hf Hf Hf O Hf O Hf O O O O O Hf Hf O O O O Hf O O O Hf O O O O O Hf O O O O Hf Hf Hf Hf O O O O O O O O Hf O Hf O O O Hf O O O O Hf O O O O Hf O Hf O O Hf O O O P O O Nd O P O O O P O O O O O O O Nd P P O O P O", "tags": "11110110001110111110001100100110001001000111100100111100011001000011011112122121111121212221122221111212121121221211221111211221112211222222122211111111111111111111111111", "positions_angstrom": [[0.088, 8.604, 11.195], [10.212, 10.148, 11.397], [5.806, 8.873, 10.96], [2.561, 7.905, 9.344], [8.864, 7.868, 6.301], [10.382, 2.218, 11.754], [2.672, 6.236, 11.028], [5.533, 2.681, 6.638], [7.373, 4.471, 5.998], [2.384, 2.802, 8.854], [0.09, 8.069, 12.757], [9.366, 4.153, 10.317], [4.303, 6.061, 11.342], [10.433, 10.126, 8.529], [3.289, 9.325, 9.084], [8.832, 1.184, 9.813], [1.579, 8.369, 10.628], [3.209, 1.565, 9.615], [8.139, 7.516, 9.379], [9.747, 3.645, 5.35], [7.304, 3.575, 8.443], [9.928, 2.061, 5.73], [4.734, 7.08, 16.035], [6.918, 6.104, 15.229], [4.35, 5.27, 8.758], [6.373, 3.944, 7.149], [1.848, 6.456, 13.719], [0.784, 9.171, 7.517], [3.167, 4.187, 8.639], [2.245, 5.509, 12.457], [1.046, 4.507, 12.046], [6.188, 0.344, 5.62], [8.029, 0.079, 7.465], [1.421, 7.861, 8.203], [0.228, 3.566, 10.979], [2.064, 2.247, 7.391], [4.922, 0.519, 7.972], [7.72, 1.409, 14.033], [10.311, 8.581, 6.38], [8.949, 4.845, 6.131], [3.718, 6.763, 8.838], [2.002, 9.087, 14.452], [9.463, 7.864, 10.271], [8.504, 4.575, 9.01], [4.077, 0.206, 9.302], [1.906, 10.106, 6.834], [2.13, 1.106, 6.257], [9.377, 1.016, 11.366], [5.07, 1.144, 6.472], [5.334, 5.141, 7.49], [5.784, 9.762, 13.68], [6.897, 8.402, 9.894], [5.068, 10.246, 10.505], [7.799, 5.945, 9.514], [7.746, 10.481, 5.859], [3.649, 1.097, 5.674], [9.071, 6.394, 5.626], [5.046, 5.127, 10.246], [7.7, 2.917, 14.499], [9.815, 1.931, 7.359], [0.899, 1.515, 5.259], [6.508, 9.328, 12.319], [9.45, 4.824, 7.688], [9.256, 0.728, 8.298], [8.181, 7.773, 7.786], [7.981, 8.925, 5.42], [3.883, 5.219, 12.719], [8.266, 1.063, 12.533], [8.751, 1.072, 5.142], [1.025, 7.819, 14.031], [4.889, 7.57, 11.389], [1.109, 3.184, 9.701], [1.823, 0.992, 21.257], [7.072, 9.14, 24.429], [1.796, 7.56, 19.003], [8.822, 6.555, 23.33], [5.32, 1.304, 23.327], [3.432, 4.43, 20.633], [5.32, 6.553, 23.331], [7.374, 3.745, 18.764], [5.451, 2.444, 18.905], [8.467, 0.453, 15.182], [8.281, 8.189, 18.541], [1.591, 3.729, 20.962], [1.819, 10.434, 24.798], [6.556, 0.3, 16.871], [0.075, 5.147, 22.85], [7.861, 6.318, 18.919], [0.072, 9.142, 24.43], [1.82, 6.554, 23.334], [0.068, 10.396, 22.845], [9.005, 9.153, 20.225], [5.26, 7.221, 18.757], [3.569, 10.391, 22.843], [0.071, 3.89, 24.431], [7.072, 2.417, 23.039], [1.819, 2.74, 24.855], [5.658, 6.555, 21.142], [5.053, 9.225, 17.728], [3.494, 2.328, 19.828], [0.128, 1.261, 19.242], [8.822, 7.991, 24.857], [2.074, 2.186, 17.055], [5.32, 10.432, 24.8], [7.165, 10.374, 20.726], [0.072, 7.672, 23.039], [8.82, 6.225, 21.286], [8.54, 1.859, 17.252], [8.819, 10.433, 24.804], [3.568, 0.173, 20.581], [8.822, 1.304, 23.329], [3.571, 9.14, 24.428], [8.836, 2.4, 19.392], [1.821, 7.994, 24.858], [10.389, 3.851, 18.953], [3.227, 8.519, 18.131], [7.073, 10.39, 22.844], [3.57, 7.666, 23.042], [5.352, 0.888, 21.246], [1.655, 9.237, 20.094], [8.673, 3.71, 20.932], [7.263, 5.124, 20.413], [0.07, 2.424, 23.036], [1.594, 2.723, 18.968], [0.144, 7.598, 15.386], [7.072, 7.667, 23.04], [8.818, 5.182, 24.801], [0.119, 10.366, 20.716], [8.854, 1.058, 21.182], [5.383, 3.977, 20.358], [5.321, 2.74, 24.854], [3.567, 5.139, 22.848], [10.384, 4.931, 20.786], [6.849, 8.06, 16.872], [7.068, 5.141, 22.846], [3.57, 2.417, 23.04], [5.319, 5.181, 24.804], [3.57, 3.888, 24.431], [8.822, 2.741, 24.857], [1.818, 1.306, 23.326], [1.665, 6.389, 17.031], [5.321, 7.991, 24.854], [7.071, 3.888, 24.429], [1.821, 5.183, 24.81], [9.78, 5.553, 16.498], [3.947, 9.845, 16.004], [4.754, 7.351, 20.164], [6.219, 0.739, 14.06], [4.121, 9.882, 13.55], [7.809, 4.132, 16.382], [7.09, 1.336, 19.412], [3.159, 10.089, 14.767], [4.554, 8.774, 20.684], [10.352, 7.626, 17.91], [8.862, 9.862, 17.381], [1.781, 2.318, 15.512], [5.269, 3.413, 17.212], [3.396, 6.582, 20.236], [2.801, 4.488, 18.709], [2.561, 1.008, 14.76], [6.672, 9.209, 19.19], [0.997, 6.501, 20.52], [4.518, 0.39, 18.741], [3.692, 4.925, 16.55], [8.066, 0.473, 16.708], [6.19, 7.341, 15.667], [2.612, 3.505, 15.032], [6.19, 8.482, 14.59], [0.205, 6.7, 16.678], [0.363, 2.246, 15.157]]}, "structure_after_r2SCAN": {"cell_angstrom": [10.5, 10.5, 30.0], "elements": "Si O Si Si Si O O O O Si O O Si O O O O O Si O O Si O O Si Si O Si O Si O O O O Si O O Si O Si O O O Si Si O Si Si Si O Si O O O Si O O O O O O O O Si O O O O O Si O O O Hf Hf Hf Hf Hf Hf O Hf O Hf O O O O O Hf Hf O O O O Hf O O O Hf O O O O O Hf O O O O Hf Hf Hf Hf O O O O O O O O Hf O Hf O O O Hf O O O O Hf O O O O Hf O Hf O O Hf O O O P O O Nd O P O O O P O O O O O O O Nd P P O O P O", "tags": "11110110001110111110001100100110001001000111100100111100011001000011011112122121111121212221122221111212121121221211221111211221112211222222122211111111111111111111111111", "positions_angstrom": [[0.098, 8.508, 11.174], [10.248, 10.059, 11.377], [5.757, 8.772, 10.908], [2.573, 7.912, 9.321], [8.864, 7.868, 6.301], [10.281, 2.124, 11.77], [2.614, 6.031, 11.008], [5.533, 2.681, 6.638], [7.373, 4.471, 5.998], [2.384, 2.802, 8.854], [0.035, 7.893, 12.7], [9.374, 4.097, 10.304], [4.25, 5.975, 11.33], [10.433, 10.126, 8.529], [3.265, 9.35, 9.091], [8.808, 1.12, 9.814], [1.609, 8.255, 10.645], [3.24, 1.578, 9.614], [8.125, 7.477, 9.364], [9.747, 3.645, 5.35], [7.304, 3.575, 8.443], [9.928, 2.061, 5.73], [4.62, 6.563, 15.901], [6.847, 5.674, 15.142], [4.35, 5.27, 8.758], [6.373, 3.944, 7.149], [1.818, 6.284, 13.693], [0.784, 9.171, 7.517], [3.167, 4.187, 8.639], [2.237, 5.33, 12.452], [1.028, 4.33, 12.093], [6.188, 0.344, 5.62], [8.029, 0.079, 7.465], [1.421, 7.861, 8.203], [0.195, 3.451, 10.995], [2.064, 2.247, 7.391], [4.922, 0.519, 7.972], [7.59, 1.071, 13.981], [10.311, 8.581, 6.38], [8.949, 4.845, 6.131], [3.718, 6.763, 8.838], [1.858, 8.877, 14.437], [9.461, 7.826, 10.224], [8.514, 4.549, 9.012], [4.093, 0.211, 9.315], [1.906, 10.106, 6.834], [2.13, 1.106, 6.257], [9.336, 0.885, 11.365], [5.07, 1.144, 6.472], [5.334, 5.141, 7.49], [5.706, 9.379, 13.638], [6.84, 8.32, 9.834], [5.083, 10.197, 10.503], [7.806, 5.91, 9.518], [7.746, 10.481, 5.859], [3.649, 1.097, 5.674], [9.071, 6.394, 5.626], [5.049, 5.095, 10.231], [7.535, 2.559, 14.49], [9.815, 1.931, 7.359], [0.899, 1.515, 5.259], [6.5, 9.06, 12.286], [9.45, 4.824, 7.688], [9.256, 0.728, 8.298], [8.181, 7.773, 7.786], [7.981, 8.925, 5.42], [3.892, 5.118, 12.714], [8.175, 0.824, 12.477], [8.751, 1.072, 5.142], [0.925, 7.594, 13.993], [4.756, 7.516, 11.307], [1.104, 3.092, 9.728], [1.729, 0.525, 21.099], [6.971, 8.664, 24.273], [1.714, 7.064, 18.891], [8.721, 6.08, 23.174], [5.218, 0.828, 23.172], [3.321, 3.97, 20.493], [5.219, 6.077, 23.175], [7.255, 3.291, 18.634], [5.356, 2.017, 18.739], [8.368, 0.07, 15.069], [8.174, 7.754, 18.394], [1.478, 3.253, 20.792], [1.718, 9.958, 24.642], [6.466, -0.096, 16.772], [-0.026, 4.671, 22.695], [7.76, 5.862, 18.742], [-0.03, 8.666, 24.274], [1.719, 6.078, 23.178], [-0.034, 9.92, 22.69], [8.902, 8.712, 20.064], [5.181, 6.759, 18.609], [3.468, 9.915, 22.688], [-0.03, 3.414, 24.276], [6.971, 1.941, 22.884], [1.717, 2.264, 24.699], [5.59, 6.122, 20.99], [4.946, 8.786, 17.62], [3.387, 1.918, 19.644], [0.045, 0.83, 19.09], [8.721, 7.515, 24.701], [1.992, 1.897, 16.86], [5.219, 9.956, 24.644], [7.069, 9.934, 20.577], [-0.029, 7.196, 22.884], [8.724, 5.781, 21.12], [8.451, 1.457, 17.134], [8.718, 9.957, 24.648], [3.475, -0.281, 20.434], [8.721, 0.828, 23.173], [3.47, 8.664, 24.272], [8.74, 1.949, 19.251], [1.719, 7.518, 24.702], [10.276, 3.431, 18.794], [3.126, 8.04, 18.006], [6.972, 9.914, 22.688], [3.469, 7.19, 22.886], [5.244, 0.437, 21.096], [1.529, 8.759, 19.928], [8.576, 3.268, 20.78], [7.156, 4.677, 20.253], [-0.031, 1.948, 22.881], [1.479, 2.315, 18.801], [0.016, 7.276, 15.306], [6.97, 7.191, 22.885], [8.716, 4.706, 24.645], [0.028, 9.92, 20.554], [8.765, 0.604, 21.027], [5.277, 3.533, 20.216], [5.22, 2.264, 24.698], [3.466, 4.663, 22.692], [10.284, 4.489, 20.636], [6.709, 7.65, 16.73], [6.967, 4.665, 22.69], [3.469, 1.941, 22.884], [5.218, 4.706, 24.648], [3.468, 3.413, 24.275], [8.721, 2.265, 24.701], [1.717, 0.83, 23.17], [1.535, 5.941, 16.854], [5.22, 7.515, 24.698], [6.97, 3.412, 24.273], [1.719, 4.707, 24.655], [9.631, 5.167, 16.306], [3.886, 9.451, 15.905], [4.672, 6.897, 20.011], [6.1, 0.368, 14.034], [4.039, 9.477, 13.455], [7.667, 3.78, 16.339], [6.987, 0.895, 19.279], [3.11, 9.766, 14.675], [4.454, 8.322, 20.521], [10.241, 7.157, 17.812], [8.762, 9.443, 17.251], [1.726, 1.976, 15.31], [5.168, 3.053, 17.082], [3.328, 6.125, 20.107], [2.658, 4.121, 18.574], [2.66, 0.735, 14.646], [6.567, 8.764, 19.058], [0.962, 6.041, 20.473], [4.407, -0.049, 18.606], [3.534, 4.499, 16.445], [7.972, 0.071, 16.594], [6.064, 6.884, 15.547], [2.482, 3.22, 14.838], [6.03, 8.01, 14.451], [0.077, 6.288, 16.536], [0.338, 1.766, 14.91]]}, "notes_on_the_results": {"known_limit": "Where our DFT code holds a lanthanide's 4f shell in the core, it uses pslibrary's PAW files with an added f projector. That projector was set by agreement with VASP, so a repeat in VASP isn't wholly independent. "}, "run_times": ["melt and quench of 2 cells with the learned potential PET-MAD, 64 runs (170 atoms): 2,519 to 5,143 s each on 4 vCPUs (AMD EPYC, Intel Xeon).", "r²SCAN relaxation in our DFT code, 127 runs (170 atoms): 147 to 1,183 s each on 16 vCPUs (AMD EPYC, Intel Xeon).", "HSE06 single point in our DFT code, 4 runs (170 atoms): 701 to 963 s each on 16 vCPUs (Intel Xeon).", "r²SCAN relaxation in our DFT code (170 atoms): 905 s on 16 vCPUs (Intel Xeon)."]}